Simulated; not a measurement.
{"material": "amorphous SiO₂/largely crystalline HfO₂ with an oxide layer of 50% Ga and 50% Sr", "family": "dipole layers between amorphous silica and largely crystalline hafnia", "design": {"dopant": "Sr", "codopant": "Ga", "share": 50}, "added_cations_1e14_per_cm2": {"Ga": 3.63, "Sr": 3.63}, "method": "Learned potentials made this structure. NEP89 quenched the two films, and PET-MAD relaxed them, and then, with every mass set to 25 u, melted the middle of the stack at 5000 K, held it at 3200 K for 4.5 ps, cooled it to 1400 K in 9 ps and then to 100 K, and relaxed it. r²SCAN at 500 eV (PAW, Γ point, dipole correction) then relaxed it for up to 12 steps, towards 0.12 eV/Å. Atoms tagged 0 stayed where the potentials put them, and those tagged 2 moved as one body. The undoped stacks' and crystalline oxides' values were calculated beforehand in the DFT code, with the same PAW files. A threshold shift is the vacuum step of a blank, which is the same stack with a layer of HfO₂, less this stack's.", "check_against_measurements": "This method missed its check: for six elements, differences between mean shifts were 0.32 V off, where 0.25 was allowed and predicting no change gives 0.44. That supports a large change's direction, and not its size. The other quantities are unchecked. No measured shift was compared for Ga. Measured with Sr alone, in other stacks: the most negative of five caps of unknown dose (Kirsch et al., Applied Physics Letters, 2008), whose shifts were 0.25 to 0.6 V in size (Sivasubramani et al., VLSI Symposium 2007).", "limits": "There is no silicon channel, gate metal or fixed charge, and the layer was put at the interface by hand. The potentials have no explicit long-range electrostatics. PET-MAD's energies favour large dipoles more than r²SCAN's do, so it probably exaggerates differences between layers. The slab's free faces can set its gap. The melt's height is fixed by an assumed volume for each oxide, which the added thickness mostly repeats.", "note": "This is one small glass. Its step scatters from glass to glass by 0.6 to 1.2 V, depending on the layer, so only the mean of many is a prediction. A state's shares are as the DFT code divides it among the atoms, and another division would give other shares.", "zero_of_the_shifts": "The blank only adds HfO₂ to HfO₂, which should shift nothing, yet its vacuum step lies 0.26 ± 0.05 V from that of the stack with no layer, for an unknown cause. So the zero of these shifts is unsure by about that much, and those from the blank were mostly more negative than the measured ones.", "threshold_shift_of_all_cells_V": {"mean": -0.615, "standard_error": 0.08, "cells": 128, "mean_from_the_stack_with_no_layer": -0.35}, "r2SCAN": {"vacuum_step_hafnia_less_silica_eV": 0.163, "slab_gap_eV": 3.929, "highest_filled_state_shares": {"O": 0.95, "Si": 0.0, "Hf": 0.05, "Ga": 0.0, "Sr": 0.0}, "lowest_empty_state_shares": {"O": 0.67, "Si": 0.13, "Hf": 0.02, "Ga": 0.08, "Sr": 0.1}, "threshold_shift_V": -1.079, "largest_force_left_eV_per_angstrom": 0.08, "dopants": {"Ga": {"effective_coordination_number": 4.12, "oxygen_bond_angstrom": 1.872, "share_of_its_oxygens_on_Si": 0.29, "share_of_its_oxygens_on_Hf": 0.57}, "Sr": {"effective_coordination_number": 4.36, "oxygen_bond_angstrom": 2.467, "share_of_its_oxygens_on_Si": 0.5, "share_of_its_oxygens_on_Hf": 0.44}}, "Si_O_Si_bridges": 44, "oxygens_on_one_Si": 8, "O_O_bonds": 0}, "structure_from_the_learned_potentials": {"cell_angstrom": [10.5, 10.5, 29.0], "elements": "O O O O O O O O O O Si O O Si O Si O Si Si Si O O Si O Si Si O O O O O O O O O Si Si Si Si O O O O Si Si Si Si O O O O O O Si O Si Si Si O Si Si O O O Si O O O O O O O O O Hf O O Hf O O O O Hf Hf O Hf Hf O O O O O O O Hf Hf Hf O O O Hf O O O O Hf O O O O O Hf Hf O O O O Hf O O O Hf Hf O O Hf Hf O O O Hf O Hf O O Hf Hf O Hf O Hf O O O O O O O Ga Ga O Sr O O O Sr Sr O O Ga Ga Sr", "tags": "111111010110011001101100110001111110100000001100101011010100010101000000212212122222111121121111122112211112221212222211212122112222211111212211111111111111111111", "positions_angstrom": [[1.259, 6.762, 11.46], [2.85, 4.926, 12.575], [9.106, 0.399, 13.451], [1.396, 0.412, 9.912], [1.262, 9.126, 15.414], [10.06, 6.166, 13.525], [4.453, 9.65, 6.803], [8.658, 3.255, 12.841], [8.537, 1.467, 6.355], [9.111, 6.781, 11.01], [2.783, 6.375, 11.855], [7.376, 3.233, 5.042], [0.946, 4.693, 7.044], [2.471, 3.359, 12.675], [5.872, 0.097, 10.662], [6.876, 3.673, 8.965], [5.668, 2.308, 6.567], [4.388, 8.16, 13.79], [1.392, 2.01, 10.275], [7.638, 4.477, 6.083], [7.581, 4.691, 10.022], [6.943, 2.132, 9.504], [7.037, 1.801, 5.827], [3.736, 7.984, 8.862], [10.017, 3.344, 12.079], [10.41, 10.289, 9.556], [4.227, 7.091, 6.456], [0.634, 2.072, 6.635], [2.06, 8.692, 6.937], [9.4, 10.168, 10.794], [0.86, 3.391, 13.133], [3.909, 6.272, 10.673], [7.521, 9.173, 12.266], [0.02, 2.087, 11.144], [10.099, 6.966, 16.745], [10.15, 5.696, 7.067], [2.682, 8.836, 16.193], [1.544, 3.213, 7.373], [5.978, 0.838, 9.214], [6.539, 0.26, 5.45], [0.088, 8.867, 8.769], [5.784, 6.479, 8.432], [7.687, 3.846, 7.581], [4.573, 2.698, 7.693], [6.087, 9.228, 11.522], [4.85, 7.114, 9.634], [0.469, 8.68, 7.187], [9.09, 5.178, 5.942], [5.878, 7.966, 10.547], [5.279, 3.87, 8.607], [5.022, 9.234, 12.739], [10.352, 9.984, 6.411], [2.578, 2.528, 11.272], [9.056, 9.747, 12.315], [9.738, 0.863, 8.542], [10.277, 6.995, 12.177], [5.798, 6.813, 6.825], [9.061, 5.435, 10.089], [4.536, 1.378, 8.648], [9.944, 0.983, 6.941], [3.575, 8.362, 7.273], [2.7, 1.913, 16.178], [6.461, 5.6, 5.996], [3.132, 7.442, 13.032], [6.073, 9.755, 6.666], [3.336, 2.607, 13.777], [9.519, 5.755, 8.56], [6.605, 8.215, 6.514], [3.15, 3.108, 7.032], [6.627, 10.364, 8.082], [1.504, 2.949, 8.96], [10.481, 7.232, 6.67], [4.72, 1.272, 22.141], [3.828, 9.042, 15.03], [1.218, 7.993, 23.531], [1.215, 9.247, 21.947], [9.998, 0.049, 20.301], [6.466, 5.409, 22.43], [6.973, 1.228, 15.683], [1.22, 6.522, 22.143], [6.466, 4.034, 23.901], [8.214, 9.249, 21.948], [9.967, 5.41, 22.43], [4.719, 2.742, 23.532], [2.685, 7.285, 16.64], [1.287, 3.566, 19.794], [9.839, 1.325, 18.218], [10.074, 5.117, 20.323], [8.217, 6.524, 22.14], [9.897, 2.703, 19.862], [3.416, 4.95, 15.993], [1.22, 3.996, 21.951], [4.385, 7.518, 18.998], [6.479, 10.395, 20.445], [2.985, 6.15, 18.353], [1.075, 9.256, 19.729], [3.226, 1.274, 17.982], [2.969, 1.594, 23.958], [2.967, 4.035, 23.909], [4.813, 2.566, 17.343], [8.224, 3.868, 19.714], [9.963, 1.595, 23.958], [2.969, 6.845, 23.958], [6.441, 5.205, 20.321], [8.312, 2.77, 17.909], [6.305, 6.392, 18.577], [1.217, 4.915, 18.205], [6.467, 9.285, 23.906], [8.218, 1.277, 22.132], [4.718, 6.524, 22.139], [2.936, 10.141, 20.154], [9.965, 0.159, 22.431], [4.778, 3.772, 19.876], [6.466, 6.843, 23.957], [9.967, 6.845, 23.956], [4.723, 9.248, 21.946], [4.714, 3.997, 21.949], [2.967, 0.159, 22.43], [0.146, 9.798, 17.996], [1.275, 1.868, 18.486], [1.216, 1.272, 22.147], [4.864, 9.352, 19.731], [4.719, 7.993, 23.53], [9.655, 8.0, 19.757], [2.968, 9.286, 23.899], [8.217, 2.743, 23.527], [6.595, 1.615, 17.69], [6.458, 2.699, 19.603], [8.217, 4.001, 21.945], [6.472, 1.592, 23.955], [8.216, 7.994, 23.532], [9.966, 4.037, 23.902], [6.47, 0.157, 22.43], [2.928, 5.098, 20.259], [9.945, 1.222, 16.171], [10.17, 6.378, 18.732], [8.211, 9.452, 19.841], [8.251, 5.561, 18.516], [1.217, 2.745, 23.535], [5.091, 0.258, 18.334], [2.968, 5.407, 22.435], [9.962, 9.286, 23.903], [8.052, 0.202, 18.275], [1.535, 7.402, 19.161], [6.337, 6.365, 16.599], [10.095, 4.496, 10.911], [6.769, 8.206, 19.222], [2.823, 9.819, 17.448], [10.273, 8.807, 16.493], [8.553, 0.39, 15.303], [5.561, 3.93, 14.864], [6.633, 2.362, 13.498], [3.216, 2.556, 19.716], [5.429, 6.999, 14.207], [8.69, 9.102, 15.637], [1.211, 1.044, 14.562], [1.242, 5.754, 15.24], [4.729, 5.056, 18.353], [10.104, 8.561, 12.65], [5.102, 5.608, 15.47], [3.967, 3.168, 15.631], [8.047, 6.936, 14.92]]}, "structure_after_r2SCAN": {"cell_angstrom": [10.5, 10.5, 29.0], "elements": "O O O O O O O O O O Si O O Si O Si O Si Si Si O O Si O Si Si O O O O O O O O O Si Si Si Si O O O O Si Si Si Si O O O O O O Si O Si Si Si O Si Si O O O Si O O O O O O O O O Hf O O Hf O O O O Hf Hf O Hf Hf O O O O O O O Hf Hf Hf O O O Hf O O O O Hf O O O O O Hf Hf O O O O Hf O O O Hf Hf O O Hf Hf O O O Hf O Hf O O Hf Hf O Hf O Hf O O O O O O O Ga Ga O Sr O O O Sr Sr O O Ga Ga Sr", "tags": "111111010110011001101100110001111110100000001100101011010100010101000000212212122222111121121111122112211112221212222211212122112222211111212211111111111111111111", "positions_angstrom": [[1.346, 6.687, 11.252], [2.88, 4.868, 12.544], [9.097, 0.318, 13.285], [1.394, 0.394, 9.9], [1.432, 8.731, 15.151], [10.277, 6.103, 13.371], [4.453, 9.65, 6.803], [8.656, 3.346, 12.793], [8.537, 1.467, 6.355], [9.156, 6.747, 10.988], [2.836, 6.284, 11.746], [7.376, 3.233, 5.042], [0.946, 4.693, 7.044], [2.44, 3.308, 12.635], [5.923, 0.052, 10.658], [6.876, 3.673, 8.965], [5.668, 2.308, 6.567], [4.507, 7.923, 13.687], [1.371, 1.992, 10.258], [7.638, 4.477, 6.083], [7.569, 4.702, 10.012], [6.943, 2.13, 9.499], [7.037, 1.801, 5.827], [3.736, 7.984, 8.862], [10.014, 3.343, 12.025], [10.41, 10.284, 9.535], [4.227, 7.091, 6.456], [0.634, 2.072, 6.635], [2.06, 8.692, 6.937], [9.339, 10.156, 10.699], [0.834, 3.411, 13.053], [3.939, 6.107, 10.555], [7.612, 8.983, 12.145], [-0.002, 2.054, 11.121], [10.209, 6.495, 16.42], [10.15, 5.696, 7.067], [2.773, 8.365, 16.018], [1.544, 3.213, 7.373], [5.978, 0.838, 9.214], [6.539, 0.26, 5.45], [0.088, 8.867, 8.769], [5.784, 6.479, 8.432], [7.687, 3.846, 7.581], [4.573, 2.698, 7.693], [6.147, 9.151, 11.494], [4.832, 7.071, 9.612], [0.469, 8.68, 7.187], [9.09, 5.178, 5.942], [5.846, 7.912, 10.529], [5.279, 3.87, 8.607], [5.178, 9.119, 12.781], [10.352, 9.984, 6.411], [2.573, 2.492, 11.23], [9.106, 9.636, 12.199], [9.738, 0.863, 8.542], [10.425, 6.964, 12.049], [5.798, 6.813, 6.825], [9.061, 5.413, 10.073], [4.536, 1.378, 8.648], [9.944, 0.983, 6.941], [3.575, 8.362, 7.273], [3.19, 1.146, 15.934], [6.461, 5.6, 5.996], [3.222, 7.434, 12.809], [6.073, 9.755, 6.666], [3.158, 2.502, 13.777], [9.519, 5.755, 8.56], [6.605, 8.215, 6.514], [3.15, 3.108, 7.032], [6.627, 10.364, 8.082], [1.504, 2.949, 8.96], [10.481, 7.232, 6.67], [5.02, 0.7, 21.752], [4.021, 8.708, 15.012], [1.518, 7.421, 23.142], [1.515, 8.675, 21.558], [10.302, -0.48, 19.91], [6.767, 4.836, 22.041], [7.127, 0.836, 15.504], [1.52, 5.949, 21.754], [6.766, 3.462, 23.512], [8.514, 8.677, 21.559], [10.267, 4.838, 22.042], [5.02, 2.169, 23.143], [2.789, 6.783, 16.284], [1.543, 3.04, 19.441], [10.082, 0.8, 17.956], [10.357, 4.564, 19.942], [8.517, 5.952, 21.751], [10.172, 2.16, 19.553], [3.579, 4.485, 15.914], [1.521, 3.424, 21.562], [4.668, 6.978, 18.569], [6.789, 9.837, 20.042], [3.261, 5.583, 17.959], [1.408, 8.716, 19.284], [3.477, 0.666, 17.865], [3.269, 1.022, 23.569], [3.267, 3.463, 23.52], [5.004, 2.112, 17.383], [8.502, 3.343, 19.379], [10.263, 1.023, 23.569], [3.269, 6.273, 23.569], [6.723, 4.641, 19.933], [8.552, 2.232, 17.62], [6.602, 5.846, 18.214], [1.438, 4.389, 17.808], [6.767, 8.713, 23.517], [8.518, 0.705, 21.743], [5.018, 5.952, 21.75], [3.262, 9.653, 19.812], [10.265, -0.413, 22.042], [5.044, 3.191, 19.453], [6.766, 6.271, 23.568], [10.267, 6.273, 23.568], [5.024, 8.676, 21.557], [5.015, 3.424, 21.56], [3.267, -0.413, 22.042], [0.203, 9.212, 17.67], [1.529, 1.355, 18.106], [1.517, 0.7, 21.758], [5.188, 8.744, 19.39], [5.019, 7.421, 23.141], [9.969, 7.432, 19.481], [3.268, 8.714, 23.51], [8.518, 2.171, 23.138], [6.817, 1.06, 17.528], [6.761, 2.123, 19.38], [8.518, 3.429, 21.556], [6.772, 1.02, 23.566], [8.517, 7.422, 23.143], [10.266, 3.465, 23.513], [6.77, -0.416, 22.041], [3.204, 4.543, 19.836], [10.2, 0.79, 15.896], [10.436, 5.862, 18.393], [8.542, 8.882, 19.464], [8.53, 5.02, 18.149], [1.518, 2.173, 23.146], [5.307, -0.385, 17.943], [3.268, 4.835, 22.046], [10.262, 8.714, 23.514], [8.286, -0.333, 17.912], [1.812, 6.848, 18.796], [6.565, 5.869, 16.223], [10.111, 4.438, 10.807], [7.069, 7.656, 18.853], [2.791, 9.196, 17.407], [10.392, 8.311, 16.114], [8.717, 0.028, 15.15], [5.628, 3.45, 14.669], [6.884, 1.977, 13.361], [3.421, 1.994, 19.511], [5.429, 6.623, 13.953], [8.857, 8.71, 15.214], [1.493, 0.598, 14.36], [1.291, 5.17, 15.088], [5.045, 4.551, 17.998], [10.282, 8.551, 12.45], [5.213, 5.17, 15.208], [4.145, 2.685, 15.564], [8.135, 6.546, 14.548]]}, "run_times": ["melt and quench of 2 cells with the learned potential PET-MAD, 64 runs (162 atoms): 2,303 to 5,479 s each on 4 vCPUs (AMD EPYC, Intel Xeon).", "r²SCAN relaxation, 128 runs (162 atoms): 106 to 926 s each on 16 vCPUs (AMD EPYC, Intel Xeon).", "HSE06 single point, 4 runs (162 atoms): 407 to 569 s each on 16 vCPUs (AMD EPYC)."]}